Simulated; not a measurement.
{"material": "amorphous SiO₂/largely crystalline HfO₂ with an oxide layer of Be", "family": "dipole layers between amorphous silica and largely crystalline hafnia", "design": {"dopant": "Be", "codopant": null, "share": 50}, "added_cations_1e14_per_cm2": {"Be": 7.26}, "method": "Learned potentials made this structure. NEP89 quenched the two films, and PET-MAD relaxed them, and then, with every mass set to 25 u, melted the middle of the stack at 5000 K, held it at 3200 K for 4.5 ps, cooled it to 1400 K in 9 ps and then to 100 K, and relaxed it. r²SCAN at 500 eV (PAW, Γ point, dipole correction) then relaxed it for up to 12 steps, towards 0.12 eV/Å. Atoms tagged 0 stayed where the potentials put them, and those tagged 2 moved as one body. The undoped stacks' and crystalline oxides' values were calculated beforehand in the DFT code, with the same PAW files. A threshold shift is the vacuum step of a blank, which is the same stack with a layer of HfO₂, less this stack's.", "check_against_measurements": "This method missed its check: for six elements, differences between mean shifts were 0.32 V off, where 0.25 was allowed and predicting no change gives 0.44. That supports a large change's direction, and not its size. The other quantities are unchecked. No measured shift was compared for Be.", "limits": "There is no silicon channel, gate metal or fixed charge, and the layer was put at the interface by hand. The potentials have no explicit long-range electrostatics. PET-MAD's energies favour large dipoles more than r²SCAN's do, so it probably exaggerates differences between layers. The slab's free faces can set its gap. The melt's height is fixed by an assumed volume for each oxide, which the added thickness mostly repeats.", "note": "This is one small glass. Its step scatters from glass to glass by 0.6 to 1.2 V, depending on the layer, so only the mean of many is a prediction. A state's shares are as the DFT code divides it among the atoms, and another division would give other shares.", "zero_of_the_shifts": "The blank only adds HfO₂ to HfO₂, which should shift nothing, yet its vacuum step lies 0.26 ± 0.05 V from that of the stack with no layer, for an unknown cause. So the zero of these shifts is unsure by about that much, and those from the blank were mostly more negative than the measured ones.", "threshold_shift_of_all_cells_V": {"mean": 0.151, "standard_error": 0.078, "cells": 127, "mean_from_the_stack_with_no_layer": 0.411}, "r2SCAN": {"vacuum_step_hafnia_less_silica_eV": -1.154, "slab_gap_eV": 4.362, "highest_filled_state_shares": {"Si": 0.0, "O": 0.95, "Hf": 0.05, "Be": 0.0}, "lowest_empty_state_shares": {"Si": 0.0, "O": 0.4, "Hf": 0.6, "Be": 0.0}, "threshold_shift_V": -0.242, "largest_force_left_eV_per_angstrom": 0.119, "dopants": {"Be": {"effective_coordination_number": 2.96, "oxygen_bond_angstrom": 1.563, "share_of_its_oxygens_on_Si": 0.61, "share_of_its_oxygens_on_Hf": 0.61}}, "Si_O_Si_bridges": 41, "oxygens_on_one_Si": 14, "O_O_bonds": 0}, "structure_from_the_learned_potentials": {"cell_angstrom": [10.5, 10.5, 27.0], "elements": "Si O O Si O O O O O O O O O O Si O O O O Si O Si O Si O O O Si O O Si O Si Si O O O O O Si O O Si Si Si Si Si O O O O O O Si Si O O O Si Si Si Si O O O O O O Si Si O O O O Hf O O Hf Hf O O Hf O O O O O Hf Hf O O Hf Hf O O Hf O O O O O Hf O O O Hf Hf Hf O O Hf O O O Hf O O O O O O O O Hf O Hf Hf Hf Hf O O O O O O O O Hf Hf Hf Hf O O O Be O O Be O Be O Be O Be O O Be O Be Be", "tags": "1001111100110100100000001010110110011001000101000001100100111100111110012212212222211111122211212111212122211212122211221122112121112212122211111111111111111111", "positions_angstrom": [[5.619, 5.442, 9.595], [6.033, 1.217, 6.05], [3.886, 8.082, 8.366], [3.894, 5.07, 11.711], [3.138, 2.119, 14.182], [0.508, 2.496, 10.96], [10.483, 0.888, 8.872], [6.451, 4.117, 10.049], [4.447, 2.524, 7.776], [1.002, 2.716, 5.013], [3.844, 3.51, 12.064], [7.352, 1.755, 10.573], [8.086, 0.843, 7.735], [1.609, 8.044, 9.67], [3.244, 1.565, 8.306], [6.092, 9.52, 7.582], [0.18, 4.666, 12.467], [9.304, 9.105, 7.784], [6.905, 5.936, 5.778], [1.547, 9.244, 5.617], [5.449, 5.414, 8.029], [9.769, 4.477, 8.245], [0.288, 3.91, 7.145], [2.596, 6.413, 5.74], [6.837, 10.194, 12.073], [10.462, 9.365, 5.338], [8.613, 10.092, 10.125], [6.982, 0.121, 6.752], [1.208, 4.583, 16.057], [4.097, 5.205, 10.133], [2.14, 1.703, 5.628], [8.764, 3.778, 11.353], [7.878, 6.198, 14.02], [4.805, 9.402, 8.553], [7.857, 9.764, 5.684], [8.715, 3.344, 8.829], [4.753, 8.768, 12.508], [8.753, 5.523, 7.555], [1.642, 5.239, 5.142], [4.306, 2.272, 13.002], [5.622, 3.816, 5.877], [9.032, 7.354, 5.721], [8.516, 5.862, 5.991], [8.051, 0.498, 11.37], [4.952, 2.414, 6.226], [1.0, 1.187, 10.112], [9.152, 8.893, 6.149], [4.192, 6.049, 5.72], [2.104, 0.169, 5.076], [2.278, 7.878, 5.035], [9.487, 4.816, 5.13], [2.51, 1.692, 9.726], [8.286, 10.349, 17.046], [5.515, 5.344, 6.393], [2.284, 7.912, 8.117], [5.162, 9.706, 10.105], [2.138, 6.531, 7.295], [2.01, 1.713, 7.264], [9.139, 10.486, 8.653], [1.028, 8.676, 11.124], [10.357, 3.976, 11.017], [7.768, 3.236, 10.152], [3.814, 0.082, 8.144], [1.738, 9.137, 7.22], [0.076, 4.846, 9.648], [1.066, 10.304, 10.936], [6.264, 6.734, 10.252], [4.478, 0.909, 12.131], [5.28, 10.046, 11.683], [0.465, 4.179, 5.555], [3.65, 2.209, 5.278], [9.334, 6.998, 14.216], [7.263, 10.057, 21.921], [2.015, 3.046, 21.938], [7.341, 8.458, 17.809], [2.015, 10.051, 21.926], [4.458, 6.543, 21.987], [3.485, 7.506, 13.288], [5.888, 3.046, 20.447], [9.702, 3.05, 21.984], [7.262, 3.053, 21.914], [0.642, 10.051, 20.454], [9.704, 6.553, 21.978], [8.421, 2.692, 17.248], [7.654, 6.936, 12.528], [9.228, 7.982, 17.074], [3.211, 2.9, 17.208], [4.688, 3.114, 15.71], [7.447, 4.568, 17.756], [2.015, 6.553, 21.937], [4.459, 3.041, 21.982], [0.644, 3.052, 20.463], [2.232, 4.83, 17.912], [6.138, 3.038, 18.387], [10.028, 4.801, 20.169], [4.365, 9.823, 16.003], [2.051, 8.299, 19.974], [0.708, 8.655, 15.445], [4.962, 6.087, 12.483], [6.166, 10.049, 18.435], [7.299, 8.3, 19.969], [0.022, 6.674, 16.082], [10.026, 8.302, 20.163], [3.809, 5.922, 17.688], [2.054, 4.803, 19.981], [8.557, 8.301, 21.551], [3.307, 1.294, 21.56], [6.938, 1.275, 17.745], [3.785, 4.905, 15.151], [7.301, 4.809, 19.965], [1.999, 1.357, 17.884], [4.458, 10.043, 21.985], [0.902, 6.363, 17.951], [9.704, 10.051, 21.977], [8.554, 1.301, 21.548], [7.298, 1.302, 19.963], [0.687, 10.154, 18.361], [6.626, 6.49, 18.045], [10.027, 1.304, 20.164], [4.771, 1.294, 20.163], [0.823, 0.404, 13.875], [9.161, 5.1, 16.67], [4.776, 4.797, 20.172], [3.307, 8.293, 21.56], [5.498, 1.124, 16.249], [5.123, 6.416, 16.249], [8.554, 4.801, 21.552], [10.222, 9.863, 16.725], [5.889, 10.047, 20.452], [0.794, 3.131, 18.297], [2.543, 5.864, 12.156], [1.52, 6.264, 14.35], [2.051, 1.306, 19.975], [4.775, 8.295, 20.169], [0.531, 1.306, 16.422], [7.264, 6.552, 21.931], [3.9, 7.718, 15.198], [0.645, 6.552, 20.46], [5.894, 6.547, 20.457], [3.31, 4.794, 21.565], [10.139, 3.184, 16.294], [3.228, 10.379, 17.405], [8.178, 4.648, 13.923], [2.959, 10.016, 14.566], [9.319, 3.878, 13.369], [5.767, 8.444, 16.591], [10.15, 7.986, 11.583], [2.257, 0.859, 14.203], [9.115, 0.912, 12.455], [1.414, 9.437, 14.156], [6.717, 6.62, 15.0], [2.291, 5.144, 15.078], [9.924, 2.729, 14.294], [6.305, 6.761, 11.758], [6.051, 4.461, 16.336], [5.531, 2.72, 13.93], [10.132, 1.31, 13.494], [1.892, 8.546, 12.579], [1.237, 5.664, 12.951], [9.17, 7.511, 12.615]]}, "structure_after_r2SCAN": {"cell_angstrom": [10.5, 10.5, 27.0], "elements": "Si O O Si O O O O O O O O O O Si O O O O Si O Si O Si O O O Si O O Si O Si Si O O O O O Si O O Si Si Si Si Si O O O O O O Si Si O O O Si Si Si Si O O O O O O Si Si O O O O Hf O O Hf Hf O O Hf O O O O O Hf Hf O O Hf Hf O O Hf O O O O O Hf O O O Hf Hf Hf O O Hf O O O Hf O O O O O O O O Hf O Hf Hf Hf Hf O O O O O O O O Hf Hf Hf Hf O O O Be O O Be O Be O Be O Be O O Be O Be Be", "tags": "1001111100110100100000001010110110011001000101000001100100111100111110012212212222211111122211212111212122211212122211221122112121112212122211111111111111111111", "positions_angstrom": [[5.637, 5.404, 9.588], [6.033, 1.217, 6.05], [3.886, 8.082, 8.366], [3.875, 4.968, 11.659], [3.226, 1.912, 14.156], [0.532, 2.44, 10.947], [10.47, 0.887, 8.849], [6.521, 4.12, 10.056], [4.447, 2.524, 7.776], [1.002, 2.716, 5.013], [3.73, 3.426, 12.074], [7.357, 1.727, 10.561], [8.086, 0.843, 7.735], [1.586, 7.974, 9.622], [3.244, 1.565, 8.306], [6.092, 9.52, 7.582], [0.231, 4.61, 12.42], [9.304, 9.105, 7.784], [6.905, 5.936, 5.778], [1.547, 9.244, 5.617], [5.449, 5.414, 8.029], [9.769, 4.477, 8.245], [0.288, 3.91, 7.145], [2.596, 6.413, 5.74], [6.843, 10.17, 12.08], [10.462, 9.365, 5.338], [8.588, 10.058, 10.092], [6.982, 0.121, 6.752], [1.36, 4.357, 15.837], [4.131, 5.049, 10.092], [2.14, 1.703, 5.628], [8.824, 3.699, 11.346], [7.991, 6.043, 13.936], [4.805, 9.402, 8.553], [7.857, 9.764, 5.684], [8.736, 3.322, 8.816], [4.814, 8.656, 12.425], [8.753, 5.523, 7.555], [1.642, 5.239, 5.142], [4.305, 2.166, 12.924], [5.622, 3.816, 5.877], [9.032, 7.354, 5.721], [8.516, 5.862, 5.991], [8.047, 0.456, 11.343], [4.952, 2.414, 6.226], [1.006, 1.145, 10.077], [9.152, 8.893, 6.149], [4.192, 6.049, 5.72], [2.104, 0.169, 5.076], [2.278, 7.878, 5.035], [9.487, 4.816, 5.13], [2.514, 1.665, 9.725], [8.402, 10.119, 16.688], [5.515, 5.344, 6.393], [2.284, 7.912, 8.117], [5.225, 9.678, 10.073], [2.138, 6.531, 7.295], [2.01, 1.713, 7.264], [9.132, 10.481, 8.638], [0.976, 8.613, 11.028], [10.408, 3.928, 10.981], [7.806, 3.202, 10.147], [3.814, 0.082, 8.144], [1.738, 9.137, 7.22], [0.094, 4.829, 9.634], [1.063, 10.236, 10.85], [6.202, 6.722, 10.257], [4.454, 0.82, 12.028], [5.304, 9.976, 11.644], [0.465, 4.179, 5.555], [3.65, 2.209, 5.278], [9.493, 6.769, 14.004], [7.435, 9.81, 21.646], [2.187, 2.799, 21.664], [7.483, 8.207, 17.54], [2.187, 9.804, 21.652], [4.63, 6.296, 21.713], [3.472, 7.432, 13.179], [6.059, 2.8, 20.172], [9.874, 2.803, 21.71], [7.434, 2.807, 21.64], [0.814, 9.805, 20.18], [9.876, 6.306, 21.704], [8.594, 2.484, 17.067], [7.657, 6.809, 12.476], [9.411, 7.782, 16.892], [3.385, 2.69, 17.067], [4.885, 2.886, 15.619], [7.606, 4.354, 17.514], [2.187, 6.306, 21.662], [4.63, 2.794, 21.708], [0.816, 2.806, 20.189], [2.464, 4.603, 17.663], [6.256, 2.795, 18.076], [10.199, 4.554, 19.894], [4.508, 9.606, 15.766], [2.223, 8.052, 19.7], [0.791, 8.476, 15.183], [4.944, 5.963, 12.467], [6.377, 9.824, 18.181], [7.471, 8.054, 19.695], [0.176, 6.48, 15.926], [10.198, 8.056, 19.888], [4.01, 5.759, 17.591], [2.226, 4.557, 19.707], [8.729, 8.055, 21.277], [3.479, 1.047, 21.285], [7.122, 1.035, 17.486], [3.898, 4.691, 15.098], [7.473, 4.562, 19.691], [2.145, 1.119, 17.639], [4.63, 9.797, 21.71], [1.099, 6.136, 17.725], [9.876, 9.805, 21.703], [8.726, 1.054, 21.274], [7.47, 1.055, 19.688], [0.834, 9.934, 18.086], [6.774, 6.262, 17.856], [10.198, 1.058, 19.89], [4.943, 1.048, 19.889], [0.91, 0.268, 13.682], [9.329, 4.901, 16.47], [4.948, 4.551, 19.898], [3.479, 8.046, 21.286], [5.661, 0.898, 15.994], [5.239, 6.205, 16.085], [8.726, 4.554, 21.277], [10.341, 9.687, 16.451], [6.06, 9.8, 20.178], [0.947, 2.903, 18.044], [2.532, 5.827, 11.976], [1.708, 6.139, 14.238], [2.223, 1.059, 19.7], [4.946, 8.048, 19.895], [0.713, 1.102, 16.163], [7.436, 6.306, 21.656], [4.023, 7.513, 15.038], [0.817, 6.305, 20.186], [6.065, 6.301, 20.183], [3.482, 4.548, 21.29], [10.314, 2.991, 16.131], [3.416, 10.19, 17.18], [8.181, 4.48, 13.818], [3.029, 9.771, 14.36], [9.332, 3.73, 13.254], [5.801, 8.229, 16.468], [10.086, 7.934, 11.443], [2.341, 0.654, 14.091], [9.146, 0.829, 12.397], [1.439, 9.276, 13.912], [6.994, 6.57, 15.043], [2.429, 4.941, 14.894], [10.028, 2.605, 14.138], [6.274, 6.7, 11.758], [6.227, 4.297, 16.09], [5.59, 2.619, 13.755], [10.232, 1.212, 13.362], [1.85, 8.434, 12.451], [1.282, 5.615, 12.851], [9.182, 7.36, 12.482]]}, "run_times": ["melt and quench of 2 cells with the learned potential PET-MAD, 64 runs (160 atoms): 2,552 to 5,423 s each on 4 vCPUs (AMD EPYC, Intel Xeon).", "r²SCAN relaxation, 127 runs (160 atoms): 100 to 763 s each on 16 vCPUs (AMD EPYC, Intel Xeon).", "HSE06 single point, 4 runs (160 atoms): 381 to 795 s each on 16 vCPUs (AMD EPYC, Intel Xeon)."]}